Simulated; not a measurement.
{"step": "vtms* → Si(CH3)2(CHCH2)* + CH3*", "abbreviations": {"vtms": "vinyltrimethylsilane, SiC5H12"}, "face": "θ-CuAl₂(001)", "about": "Part of a network of reactions for the thermal atomic layer deposition of CuAl2 on itself. The slab was cut from the crystal at rev-vdW-DF2's lattice (a = 6.044, c = 4.870 Å), and is 7.1 Å thick, with its lowest 55% of atoms held and Al outermost. In rev-vdW-DF2 it had the lowest surface energy of 29 endings of 9 low-index faces that aren't polar, each in its smallest cell, at chemical potentials midway between those of the film's equilibria with its two neighbouring solids. In rev-vdW-DF2's tests of this slab with Cl, CO and an adatom, a finer k-mesh than the energies' moved an energy of adsorption by up to 0.07 eV (5.8%), a wider cell (where the site was the same) by 0.02 eV (1.8%), and more held layers by 0.10 eV (8.0%), where the percentages are of those energies' mean size. The film is taken to be this form of the crystal, though it may grow in another, or be amorphous.", "method": "Plane-wave PAW DFT in our DFT code. rev-vdW-DF2 made the structures and vibrations, from starts that learned potentials proposed, and r²SCAN+rVV10, optB88-vdW and RPBE are single points on those structures. optB88-vdW is close kin to rev-vdW-DF2, so their agreement shows little, and RPBE has no dispersion, so it binds large fragments too weakly. A star marks what is adsorbed. Each fragment is alone in its cell on a clean face, where a film that grows is crowded and rough. Energies are electronic, with no zero-point energy unless they say so. The slab is Al64Cu24, with its lowest 48 atoms held, in a cell of 1.46 nm² by 27.5 Å, with a dipole correction. Its k-mesh is 3×3 for structures and 3×3 for energies, which are extrapolated from a Gaussian smearing of 0.2 eV. Each energy had a search for lower electronic states. rev-vdW-DF2's also tested for a magnet, and the other methods have spin only where it found one. Wavenumbers are with the slab held still, so by the reduced mass the stretch of a bond to one of its atoms is too low, by up to about half where that atom is much the lighter. Reactants and products are each at their lowest found, and apart, from runs that aren't among those timed here. For a metal complex that any cycle doses, a whole silane, H2, O2, O3 and N2O, that is only among the forms in which it lands from the gas. Free molecules and solids were relaxed in rev-vdW-DF2 too, in cells and meshes of their own, and each method has one cutoff for them and the slab. Atoms count as bonded within 1.22 times the sum of their covalent radii plus 0.1 Å, and hollows of different stacking aren't told apart.", "search": "The learned potential PET-MAD began 18 scans and 40 guesses with the bonds half made, and refined the lowest, which it also tried at 24 other places. Another learned potential climbed from 32 copies of the lowest tops. DFT tried 4 of the lowest paths, and a lower one may exist. Moves between sites and conformers are taken to be faster than the step. One calculator jumped between all these structures, which is the likely cause of any warning on its trajectory's energy.", "known_errors": ["Against 15 barriers of small molecules on Ru, Rh, Ir and NiAl, derived from measurements (three are those of functionals that match molecular beams, one of them RPBE), the mean absolute error was 0.41 eV (46% of the mean size) in rev-vdW-DF2, 0.50 (55%) in r²SCAN+rVV10, 0.35 (39%) in optB88-vdW and 0.16 (18%) in RPBE. On average rev-vdW-DF2 put the 7 from the gas 0.56 eV (77%) too low, the 5 splittings on the surface 0.29 eV (31%) too low and the 3 recombinations 0.28 eV (22%) too high. In rev-vdW-DF2, 29 differences between them of over 0.2 eV (0.87 on average) were 58% off, and 86% had the right sign. So rev-vdW-DF2 missed our pass mark (0.2 eV and 25%, with differences under 50% off and 85% right in sign). RPBE met it. Trends between faces are barely tested. No measured case had a halogen, a precursor or a large ligand, or was on Mo or a silicide.", "A random 162 steps were searched again on PET-MAD alone, about three times as hard and from another seed. In rev-vdW-DF2 its top was over 0.1 eV lower (about 14% of a typical barrier) in 24, and that much higher in 11. Only 10 of the lower ones were converged saddles that lead to the products, and those were at most 0.5 eV lower.", "As a test of the program alone, VASP made r²SCAN+rVV10 single points on the same structures for 1099 steps of smaller fragments without spin. Its barriers differed from our DFT code's by a mean 0.004 eV (0.6% of their mean size), and by at most 0.03."], "outcome": "The top is a saddle that was converged on DFT's forces, with a negative curvature along its mode. DFT relaxations from its two sides gave the structures before and after it. Those could stop at 0.05 eV/Å, so either may be a shelf and no true minimum.", "top_above_the_reactants_eV": {"rev-vdW-DF2": 1.68, "r²SCAN+rVV10": 1.94, "optB88-vdW": 1.69, "RPBE": 1.74, "range": "0.26 eV, 15% of their mean size (0.26 eV without RPBE)"}, "top_above_the_free_molecule_eV": {"rev-vdW-DF2": 0.2, "r²SCAN+rVV10": 0.24, "optB88-vdW": 0.11, "RPBE": 1.2, "range": "1.09 eV, 249% of their mean size (0.13 eV without RPBE)", "signs": "agree"}, "reaction_energy_eV": {"rev-vdW-DF2": 0.14, "r²SCAN+rVV10": 0.3, "optB88-vdW": 0.1, "RPBE": 0.2, "range": "0.20 eV, 108% of their mean size (0.20 eV without RPBE)", "signs": "agree"}, "rates": {"about": "By transition-state theory, at kT/h over the highest in free energy of the top and the two sides, with no tunnelling, diffusion or count of equivalent paths. Where two fragments meet, a constant is per site, and is to be multiplied by both coverages. The adsorbate's atoms vibrate harmonically on a rigid slab, with imaginary modes and those under 50 cm⁻¹ raised to that, which understates the entropy of what is loosely bound.", "°C": [200, 300, 400], "forward": {"rev-vdW-DF2_zero_point_change_to_the_top_eV": -0.06, "rev-vdW-DF2_prefactor_over_the_top_at_300_°C_per_s": "2.3e+12", "log10_rate_constant_per_s": {"rev-vdW-DF2": [-4.9, -1.9, 0.3], "r²SCAN+rVV10": [-7.8, -4.2, -1.7], "optB88-vdW": [-5.1, -2.0, 0.2], "RPBE": [-5.6, -2.4, -0.2], "range": [2.9, 2.3, 2.0], "range_without_RPBE": [2.9, 2.3, 2.0]}}, "backward": {"rev-vdW-DF2_zero_point_change_to_the_top_eV": -0.01, "rev-vdW-DF2_prefactor_over_the_top_at_300_°C_per_s": "2.2e+12", "log10_rate_constant_per_s": {"rev-vdW-DF2": [-3.9, -1.0, 1.0], "r²SCAN+rVV10": [-5.0, -2.0, 0.2], "optB88-vdW": [-4.5, -1.6, 0.5], "RPBE": [-3.9, -1.1, 0.9], "range": [1.1, 1.0, 0.8], "range_without_RPBE": [1.1, 1.0, 0.8]}}, "from_the_gas": {"about": "Of an ideal gas that is trapped at every collision, and then either leaves or takes this step, on 15 sites a nm².", "collisions_per_site_and_s_at_10_Pa": [8100.0, 7300.0, 6800.0], "log10_chance_per_collision": {"rev-vdW-DF2": [-7.7, -7.4, -7.0], "r²SCAN+rVV10": [-8.2, -7.7, -7.3], "optB88-vdW": [-6.8, -6.6, -6.4], "RPBE": [-18.4, -16.2, -14.6], "range": [11.6, 9.6, 8.2], "range_without_RPBE": [1.4, 1.1, 0.9]}}}, "in_rev-vdW-DF2": {"apart": {"vtms*": "C to 1 Al (×2)", "Si(CH3)2(CHCH2)*": "C to 1 Al (×2); Si to 1 Al", "CH3*": "C to 1 Al"}, "along_the_path": {"before": {"eV_against_the_top_on_the_structures_mesh": -1.48, "parting_Si6–C15_Å": 1.89, "bonded": "C to 1 Al (×2)"}, "top": {"eV_against_the_top_on_the_structures_mesh": 0.0, "parting_Si6–C15_Å": 2.76, "bonded": "C to 1 Al (×3)"}, "after": {"eV_against_the_top_on_the_structures_mesh": -0.96, "parting_Si6–C15_Å": 4.85, "bonded": "C to 1 Al (×2); Si to 1 Al"}}, "at_the_top": {"bonds_to_the_slab_Å": {"C1–Al(s)": [2.04], "C4–Al(s)": [2.14], "C15–Al(s)": [2.07]}, "own_bonds_Å": {"C1–C4": 1.55, "C4–Si6": 1.81, "Si6–C7": 1.86, "Si6–C11": 1.86}, "bader_charge_e": -1.46, "bader_charges_e": {"C1": -0.58, "C4": -1.39, "Si6": 2.57, "C7": -0.74, "C11": -0.75, "C15": -0.62}, "work_function_eV": {"clean": 4.06, "with_it": 3.22}, "largest_move_of_a_slab_atom_Å": 0.51, "wavenumbers_cm-1": "92i 38 86 95 108 127 148 153 171 183 186 220 230 325 366 419 481 551 600 665 682 689 724 750 765 785 811 848 948 967 1012 1061 1194 1233 1239 1304 1371 1380 1392 1396 1399 1408 2685 2899 2908 2931 2940 2956 2997 3000 3007 3035 3037 3067", "structure_Å": "C1 0.00 0.00 2.28; H2 0.92 0.27 2.82; H3 -0.82 0.55 2.77; C4 -0.29 -1.52 2.33; H5 -1.35 -1.74 2.58; Si6 0.71 -2.57 3.42; C7 2.08 -1.77 4.40; H8 2.79 -1.26 3.74; H9 1.65 -1.01 5.07; H10 2.63 -2.51 5.00; C11 -0.15 -4.04 4.18; H12 -0.67 -4.62 3.40; H13 -0.92 -3.68 4.88; H14 0.54 -4.70 4.72; C15 2.58 -4.26 2.30; H16 3.35 -3.88 2.98; H17 1.89 -3.43 1.98; H18 2.03 -5.09 2.75; Al(s) 0.24 0.60 0.35; Al(s) -0.50 -2.34 0.37; Al(s) 3.25 -4.57 0.37"}}, "notes": ["vtms* is taken as it lands from the gas, with no full bond from its Si to the slab. A form with one may be much lower, and may be the one in which it lands on another face."], "run_times": ["a search for a fragment's poses with the learned potential PET-MAD (106 atoms): 1,467 s on 16 vCPUs (AMD EPYC).", "a search for a step's saddles with the learned potential PET-MAD (106 atoms): 1,802 s on 16 vCPUs (AMD EPYC).", "rev-vdW-DF2 search for a saddle and its ends in our DFT code, with the learned potential PET-MAD choosing the steps, 2 runs (106 atoms): 1,715 to 3,531 s each on 16 vCPUs (AMD EPYC).", "rev-vdW-DF2 relaxation of a slab in our DFT code (88 atoms): 45 s on 16 vCPUs (AMD EPYC).", "rev-vdW-DF2 single point on a slab in our DFT code, with a search for lower electronic states, 3 runs (88 to 106 atoms): 40 to 501 s each on 16 vCPUs (AMD EPYC).", "r²SCAN+rVV10 single point on a slab in our DFT code, with a search for lower electronic states, 2 runs (88 to 106 atoms): 124 to 209 s each on 16 vCPUs (AMD EPYC).", "optB88-vdW single point on a slab in our DFT code, with a search for lower electronic states, 2 runs (88 to 106 atoms): 56 to 220 s each on 16 vCPUs (AMD EPYC).", "RPBE single point on a slab in our DFT code, with a search for lower electronic states, 2 runs (88 to 106 atoms): 32 to 115 s each on 16 vCPUs (AMD EPYC, Intel Xeon).", "searches for saddles and their ends with a learned potential, and not DFT (106 atoms): 42 s on one shared H100.", "rev-vdW-DF2 force constants of an adsorbate by finite differences in our DFT code, 3 runs (106 atoms): 1,199 to 3,239 s each on 16 vCPUs (AMD EPYC, Intel Xeon)."]}